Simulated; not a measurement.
{"formula": "FeHf5Te3", "space_group": "Pnma", "property": "orbital make-up of the electronic states", "method": {"name": "r²SCAN, with Löwdin's projections of the states", "program": "our DFT code", "known_error": "In our tests on 61 crystals, our DFT code and VASP agreed within 0.05 eV on a centre and 1 point on a share nine times in ten, but another choice of orbitals often changes a share by 10 to 60% of itself, and typically moves a centre by 0.1 eV, or by 0.3 for an early metal's d and 0.7 for a metal's p."}, "notes": ["Our DFT code projects the states on free atoms' orbitals, made orthogonal by Löwdin's method, and our own script averages over energy, so counts and shares are approximate.", "A shell's centre is the mean energy of the middle 80% of its filled states, over all its element's atoms, and its marks are the means around their 10% and 90% points. Its count includes its share of the bonds, so a formally empty shell has one too.", "Energies are from the Fermi level, and states are counted down to −12 eV, or −17 for Hf 5d, Te 5s and Te 5p. A shell may have gaps between its marks, so its centre is a mean and needn't be a level. Weight in a distant band can pull a mark far out, and the centre too.", "Densities of states are of both spins, and are converged to about 5%, except beside narrow peaks and in dips. Those at the Fermi level are averaged over about 0.1 eV, so beside a steep edge they take in its tail.", "The rest of the states lies in shells that aren't named, such as most elements' outer s, or in no orbital, as between the atoms. Most metals' empty p shells aren't projected on, so their neighbours' counts and shares take in part of that weight.", "These states are calculated without spin–orbit coupling, which would split Hf 5d and Te 5p.", "The remaining notes are on the crystal's structure and ground state.", "r²SCAN can give a metal moments that are too large, or that the real one lacks, and can choose the wrong order."], "caution": "The crystal's structure or ground state is in some doubt; see the notes after the results.", "values": {"filled_shells": {"Fe 3d": {"electrons_per_atom": 6.8, "centre_eV": -2.23, "lower_mark_eV": -3.2, "upper_mark_eV": -1.0}, "Hf 5d": {"electrons_per_atom": 3.1, "centre_eV": -2.23, "lower_mark_eV": -5.6, "upper_mark_eV": -0.5}, "Te 5s": {"electrons_per_atom": 1.7, "centre_eV": -12.07, "lower_mark_eV": -13.0, "upper_mark_eV": -8.3}, "Te 5p": {"electrons_per_atom": 4.3, "centre_eV": -3.68, "lower_mark_eV": -5.7, "upper_mark_eV": -1.6}}, "states_at_the_fermi_level_per_eV_per_atom": 0.51, "mean_states_per_eV_per_atom_in_ranges_from_the_fermi_level": {"−1.5 to 0 eV": 0.7, "−0.3 to 0 eV": 0.48, "0 to 0.3 eV": 0.65, "0 to 1.5 eV": 0.67}, "shares_at_the_fermi_level_percent": {"Hf 5d": 76, "Fe 3d": 11, "Te 5p": 6, "the rest": 6}, "states_at_the_fermi_level_per_eV_per_atom_of_its_element": {"Fe 3d": 0.52, "Hf 5d": 0.7, "Te 5s": 0.007, "Te 5p": 0.098}}, "structure": {"cell": {"a": 18.055, "b": 3.688, "c": 13.326}, "sites": [["Fe", "4c", 0.1303, 0.25, 0.0244], ["Hf", "4c", 0.1226, 0.25, 0.7767], ["Hf", "4c", 0.2435, 0.25, 0.1425], ["Hf", "4c", 0.2884, 0.25, 0.4397], ["Hf", "4c", 0.4127, 0.25, 0.6542], ["Hf", "4c", 0.4573, 0.25, 0.4312], ["Te", "4c", -0.0003, 0.25, 0.2857], ["Te", "4c", 0.1498, 0.25, 0.5594], ["Te", "4c", 0.2936, 0.25, 0.8067]], "relaxed_in": "r²SCAN", "starting_structure": "a calculated one from the Materials Project"}, "ground_state": {"method": "r²SCAN", "program": "our DFT code", "energy_above_hull_meV_per_atom": 32, "magnetic_order": "ferromagnetic", "kind_of_order_is_decided_in_this_method": false}, "notes_on_the_results": {"notes": ["Within 1.5 eV of the Fermi level the density of states, per eV and atom and averaged over about 0.1 eV, is highest (0.99) at −1.30 eV. Within 1.5 eV of the Fermi level it is lowest (0.44) at −0.10 eV.", "The remaining notes are on the crystal's structure and ground state.", "The magnetic order is undecided, since the lowest states are too close to rank with confidence."]}, "run_times": {"this_property": ["Our DFT code, r²SCAN single point with density of states (36 atoms, 90 k-points, 360-point k-mesh for the density of states, spin-polarised): 22 min on 16 vCPUs (AMD EPYC)."]}}